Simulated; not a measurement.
{"formula": "Rb6Te2O9", "space_group": "C2/c", "property": "elastic stiffness", "method": {"name": "r²SCAN, from the stresses under strains of about 1% with the atoms relaxed, at 0 K", "program": "dft", "known_error": "In our tests of r²SCAN on semiconductors and insulators without moments, the bulk modulus was typically 6% from the measured one (167 crystals), and the shear modulus 4%, mostly too high (57)."}, "notes": ["The constants are the independent ones, in Voigt's notation, with x along a and y in the plane of a and b.", "The first three moduli are a polycrystal's, as Hill's means of Reuss's and Voigt's bounds, and they give the sound speeds and the Debye temperature. The hydrostatic bulk modulus is a single crystal's, in the limit of zero pressure. The minimum conductivity is Cahill's estimate of what vibrations alone would carry in the same solid fully disordered, at high temperature, and isn't the crystal's.", "An elastically stable crystal can still have unstable vibrations.", "The values leave out spin–orbit coupling.", "The remaining notes are on the crystal's structure and ground state.", "The gap in r²SCAN is typically 20 to 30% too narrow, by our tests."], "values": {"bulk_modulus_GPa": 30.4, "shear_modulus_GPa": 12.2, "young_modulus_GPa": 32.3, "poisson_ratio": 0.32, "elastically_stable": true, "elastic_constants_GPa": {"C11": 44.1, "C12": 20.8, "C13": 22.9, "C22": 48.1, "C23": 21.9, "C33": 52.0, "C44": 17.3, "C55": 18.0, "C66": 5.7, "C15": 2.0, "C25": 0.8, "C35": 1.1, "C46": 2.2}, "density_g_per_cm3": 4.28, "hydrostatic_bulk_modulus_GPa": 30.3, "bulk_modulus_bounds_GPa": [30.3, 30.6], "shear_modulus_bounds_GPa": [10.9, 13.4], "universal_anisotropy_index": 1.2, "bulk_over_shear_modulus": 2.5, "young_moduli_along_x_y_z_GPa": [30.7, 35.2, 36.9], "linear_compressibilities_along_x_y_z_per_TPa": [12.9, 11.2, 8.89], "longitudinal_sound_speed_km_per_s": 3.3, "transverse_sound_speed_km_per_s": 1.69, "mean_sound_speed_km_per_s": 1.89, "debye_temperature_K": 205, "minimum_lattice_thermal_conductivity_W_per_m_K": 0.49}, "structure": {"cell": {"a": 12.056, "b": 12.694, "c": 11.035, "beta": 123.1}, "sites": [["Rb", "8f", 0.1275, 0.1502, 0.4752], ["Rb", "8f", 0.132, 0.3975, 0.0291], ["Rb", "8f", 0.2201, 0.3614, 0.7619], ["Te", "4e", 0, 0.3759, 0.25], ["Te", "4e", 0, 0.8965, 0.25], ["O", "4e", 0, 0.5247, 0.25], ["O", "8f", 0.0998, 0.3786, 0.4584], ["O", "8f", 0.1024, 0.0191, 0.7154], ["O", "8f", 0.1059, 0.1858, 0.9078], ["O", "8f", 0.132, 0.2926, 0.256]], "relaxed_in": "r²SCAN", "starting_structure": "a calculated one from the Materials Project"}, "ground_state": {"method": "r²SCAN", "program": "dft", "energy_above_hull_meV_per_atom": 0, "magnetic_order": "none"}, "run_times": {"this_property": ["r²SCAN relaxation in a fixed cell for the elastic constants, 9 runs (34 atoms, 32 k-points): from 14 s (3 steps) to 1.7 min (5 steps) on 16 vCPUs, summing to 8.0 min."]}}